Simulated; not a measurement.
{"formula": "Sc6Fe2Pt", "space_group": "Immm", "property": "relaxed structure and formation energy", "method": {"name": "r²SCAN", "program": "dft", "known_error": "On magnetic metals in our tests, it missed measured formation enthalpies by 0.08 eV per atom and volumes by 2% on average. Its competing phases and elements may have used any of our builds. Put on one zero, their energies agreed within 0.13 meV per atom in nine of ten, but about one magnetic run in fifty ended in another state."}, "notes": ["A learned potential took the relaxation's first steps, and DFT finished it. No distortion of lower symmetry was looked for, except any that an order of spins or orbitals brings, so the crystal may be unstable against one.", "The values with spin–orbit coupling rest on a further run, with no atom moved and the spins started along c. All the others leave it out.", "The hull is built from a list of measured and predicted phases of these elements, in the same method. Most of those were relaxed by a learned potential and then loosely by DFT, which in a few left the potential's cell as it was.", "In our tests the cohesive energies of 22 transition metals missed by 0.4 eV per atom on average, and a compound carries its elements' errors in proportion.", "The states at the Fermi level are averaged over about 0.1 eV.", "A label such as Sc1 counts that element's sites, in the structure's order.", "The formation energy is relative to hcp Sc (ferromagnetic in r²SCAN, unlike the real metal; the moments lower that metal by about 40 meV per Sc atom), ferromagnetic bcc Fe and fcc Pt.", "Our list of phases has no other structure of this formula, so none was compared.", "r²SCAN puts the magnetic metals Cr, Fe and Co too low in energy beside many of their compounds, so one that has been made can seem unstable, most of all where that element is among its competing phases. In our tests, the formation energies of CoSb, Co₂P, Zr₂Co, HfCo₂, FeGe, FeSi and Cr₃Si lay about 0.1 to 0.2 eV per atom above measured ones, but those of Pt's alloys with Cr or Fe (CrPt₃, FePt, FePt₃ and Fe₃Pt) lay about as far below.", "r²SCAN can give a metal moments that are too large, or that the real one lacks, and can choose the wrong order."], "structure": {"cell": {"a": 8.638, "b": 9.012, "c": 9.015}, "sites": [["Sc", "8l", 0, 0.2053, 0.1786], ["Sc", "8m", 0.3066, 0, 0.2534], ["Sc", "8n", 0.3192, 0.2651, 0], ["Fe", "4e", 0.1323, 0, 0], ["Fe", "4i", 0, 0, 0.3824], ["Pt", "2b", 0, 0.5, 0.5], ["Pt", "2d", 0.5, 0, 0.5]], "relaxed_in": "r²SCAN", "before_relaxation": {"source": "a calculated one from the Alexandria database", "space_group": "Immm", "cell": {"a": 8.594, "b": 8.83, "c": 9.031}, "sites": [["Sc", "8l", 0, 0.2057, 0.1817], ["Sc", "8m", 0.2984, 0, 0.2411], ["Sc", "8n", 0.3155, 0.2746, 0], ["Fe", "4e", 0.1285, 0, 0], ["Fe", "4i", 0, 0, 0.3837], ["Pt", "2b", 0, 0.5, 0.5], ["Pt", "2d", 0.5, 0, 0.5]]}}, "values": {"formation_energy_eV_per_atom": -0.318, "energy_above_hull_meV_per_atom": 86, "cohesive_energy_eV_per_atom": 4.67, "band_gap_eV": 0.0, "states_at_fermi_level_per_eV_per_atom": 0.93, "unenhanced_sommerfeld_coefficient_mJ_per_K2_per_mol_of_atoms": 2.19, "density_g_per_cm3": 5.46, "volume_Å3_per_atom": 19.5, "magnetic_order": "antiferromagnetic", "kind_of_order_is_decided_in_this_method": true, "net_moment_μB_per_formula_unit": 0.0, "formation_energy_with_spin_orbit_eV_per_atom": -0.317, "band_gap_with_spin_orbit_eV": 0.0, "states_at_fermi_level_with_spin_orbit_per_eV_per_atom": 0.92, "dimensions_of_bonding": 3, "is_polar": false, "nearest_neighbours_Å": {"Fe–Fe": 2.12, "Sc–Fe": 2.61, "Sc–Pt": 2.78}, "neighbours": {"Sc1": "3 Fe (1 at 2.61 and 2 at 2.71 Å), 1 Pt at 3.11 Å and 9 Sc at 3.20 to 3.30 Å", "Sc2": "2 Fe at 2.74 and 2.89 Å, 2 Pt at 2.78 and 2.83 Å and 9 Sc at 3.20 to 3.34 Å", "Sc3": "3 Fe (2 at 2.84 and 1 at 2.88 Å), 2 Pt at 2.85 and 3.48 Å and 9 Sc at 3.12 to 3.31 Å", "Fe1": "1 Fe at 2.29 Å, 8 Sc (4 at 2.71, 2 at 2.74 and 2 at 2.88 Å) and 1 Pt at 3.18 Å", "Fe2": "1 Fe at 2.12 Å and 8 Sc (2 at 2.61, 4 at 2.84 and 2 at 2.89 Å)", "Pt1": "8 Sc (4 at 2.83 and 4 at 2.85 Å) and 2 Fe at 3.18 Å", "Pt2": "12 Sc (4 at 2.78, 4 at 3.11 and 4 at 3.48 Å) [distorted icosahedron]"}, "lowest_mixture_of_other_formulas": [{"formula": "ScFe2", "space_group": "Fd-3m", "share_of_atoms": 0.333, "formation_energy_eV_per_atom": -0.164, "structure_is_from": "the Materials Project"}, {"formula": "Sc2Pt", "space_group": "Pnma", "share_of_atoms": 0.333, "formation_energy_eV_per_atom": -1.047, "structure_is_from": "the Materials Project"}, {"formula": "Sc", "share_of_atoms": 0.333}], "energy_above_that_mixture_meV_per_atom": 86}, "run_times": {"relaxation_and_ground_state": ["The learned potential PET-OMat, first guess at the structure, which DFT may not use (18 atoms): 8 s on 4 vCPUs (Intel Xeon).", "r²SCAN single point, 2 runs (18 atoms): 23 s (5×5×5 k-mesh, light settings) and 29 s (3×3×3 k-mesh, spin-polarised) on 4 vCPUs (Intel Xeon).", "r²SCAN single point, 28 runs (spin-polarised): from 13 s (18 atoms, 5×5×5 k-mesh, light settings) to 2.8 min (36 atoms, 96 k-points, light settings) on 16 vCPUs, summing to 31 min.", "r²SCAN relaxation, 2 runs (spin-polarised): 86 s (18 atoms, 108 k-points, 10 steps) and 92 s (36 atoms, 54 k-points, 7 steps) on 16 vCPUs (Intel Xeon).", "r²SCAN single point, 2 runs (18 atoms, spin-polarised, light settings): 28 s (108 k-points) and 80 s (192 k-points) on 16 vCPUs.", "r²SCAN single point with band energies (36 atoms, 128 k-points, bands at 66 k-points, spin-polarised): 92 s on 16 vCPUs (AMD EPYC).", "r²SCAN single point with density of states (36 atoms, 36 k-points, 288-point k-mesh for the density of states, spin-polarised): 70 s on 16 vCPUs (Intel Xeon).", "r²SCAN+SOC single point with density of states (36 atoms, 36 k-points, 288-point k-mesh for the density of states): 9.0 min on 16 vCPUs (Intel Xeon).", "Together these used 13 vCPU-hours."]}}